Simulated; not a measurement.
{"formula": "C8H8O4Zn", "space_group": "P-1", "property": "Bader charges", "method": {"name": "r²SCAN+rVV10, with Bader's analysis of the density", "program": "our DFT code", "known_error": "In our tests on over 100 crystals, our DFT code's and VASP's mean charges of an element differed by 0.01 e in the median, and by about 0.3 e at most, in perchlorates, where our DFT code's match a calculation with all the electrons."}, "notes": ["Sites are numbered by element in the order of the structure's list, and are given only where an element's atoms differ by 0.05 e or more.", "A Bader charge is not an oxidation state: in a salt it's usually smaller, and in an alloy it also counts how the atoms share the space.", "Our own script averages the atoms' charges, and gives any maximum of the density on a bond between two like atoms of a non-metal or metalloid to those atoms.", "The remaining notes are on the crystal's structure and ground state.", "The gap in r²SCAN+rVV10 is typically 20 to 30% too narrow, by our tests."], "structure": {"cell": {"a": 4.835, "b": 6.562, "c": 12.778, "alpha": 98.78, "beta": 101, "gamma": 94}, "sites": [["Zn", "2i", 0.2371, 0.3123, 0.4198], ["H", "2i", 0.0391, 0.103, 0.6959], ["H", "2i", 0.0447, 0.8905, 0.8324], ["H", "2i", 0.1097, 0.1598, 0.9972], ["H", "2i", 0.1678, 0.5103, 0.7668], ["H", "2i", 0.1996, 0.5136, 0.9742], ["H", "2i", 0.4127, 0.9384, 0.8785], ["H", "2i", 0.3402, 0.7543, 0.2013], ["H", "2i", 0.5084, 0.5789, 0.8474], ["C", "2i", 0.184, 0.1924, 0.9257], ["C", "2i", 0.2234, 0.0101, 0.8455], ["C", "2i", 0.2341, 0.3887, 0.9132], ["C", "2i", 0.2489, 0.0736, 0.7364], ["C", "2i", 0.3395, 0.4512, 0.8192], ["C", "2i", 0.3469, 0.8969, 0.6665], ["C", "2i", 0.4516, 0.27, 0.7541], ["C", "2i", 0.4895, 0.3348, 0.6489], ["O", "2i", 0.1786, 0.7427, 0.6155], ["O", "2i", 0.2954, 0.2711, 0.567], ["O", "2i", 0.2929, 0.5448, 0.3482], ["O", "2i", 0.3914, 0.0918, 0.3346]], "relaxed_in": "r²SCAN+rVV10", "starting_structure": "a measured one from the Crystallography Open Database"}, "values": {"mean_charges_e": {"Zn": 1.4, "H": 0.04, "C": 0.42, "O": -1.27}, "charges_of_unlike_sites_e": {"H1": 0.08, "H2": 0.02, "H3": 0.02, "H4": 0.06, "H5": 0.04, "H6": 0.01, "H7": 0.05, "H8": 0.02, "C1": -0.08, "C2": 0.02, "C3": -0.06, "C4": 0.03, "C5": 0.01, "C6": 1.69, "C7": 0.04, "C8": 1.71}, "mean_basin_volumes_Å3": {"Zn": 11.2, "H": 6.7, "C": 7.8, "O": 16.0}}, "ground_state": {"method": "r²SCAN+rVV10", "program": "our DFT code", "energy_above_hull_meV_per_atom": 151, "magnetic_order": "none"}, "notes_on_the_results": {"notes": ["The remaining notes are on the crystal's structure and ground state.", "Its volume ends 7% smaller than in the measured structure from which it began. The calculation leaves out thermal and zero-point expansion."]}, "run_times": {"this_property": ["Our DFT code, r²SCAN+rVV10 single point with Bader charges (42 atoms, 120 k-points): 27 s on 16 vCPUs (AMD EPYC)."]}}